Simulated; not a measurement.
{"formula": "DyCo(CN)6·4H2O", "space_group": "Cmcm", "property": "Bader charges", "method": {"name": "r²SCAN+rVV10, with Bader's analysis of the density", "program": "our DFT code", "known_error": "In our tests on ten compounds of lanthanides with 4f in the core, our DFT code's charge on the lanthanide was 0.03 to 0.08 e higher than VASP's, and no other element's differed by more."}, "notes": ["Sites are numbered by element in the order of the structure's list, and are given only where an element's atoms differ by 0.05 e or more.", "A Bader charge is not an oxidation state: in a salt it's usually smaller, and in an alloy it also counts how the atoms share the space.", "Our own script averages the atoms' charges, and gives any maximum of the density on a bond between two like atoms of a non-metal or metalloid to those atoms.", "The remaining notes are on the crystal's structure and ground state.", "Dy is calculated as trivalent, with its 4f electrons held in the core, so their moment and levels are left out. Its PAW file is pslibrary's, regenerated with an added f projector that was set by agreement with VASP.", "The gap in r²SCAN+rVV10 is usually too narrow, but the 4f levels that are left out, above all Pr's and Tb's, can really lie inside a wide gap, and make the real one narrower still.", "r²SCAN puts the magnetic metals Cr, Fe and Co too low in energy beside many of their compounds, so this crystal's energy above the hull may be too high."], "values": {"mean_charges_e": {"Dy": 2.32, "Co": 1.01, "C": 0.92, "O": -1.25, "N": -1.49, "H": 0.63}, "charges_of_unlike_sites_e": {"O1": -1.22, "O2": -1.28}, "mean_basin_volumes_Å3": {"Dy": 13.2, "Co": 7.7, "C": 10.3, "O": 18.8, "N": 19.8, "H": 2.1}}, "structure": {"cell": {"a": 7.26, "b": 12.423, "c": 13.37}, "sites": [["Dy", "4c", 0, 0.3237, 0.25], ["Co", "4a", 0, 0, 0], ["C", "8f", 0, 0.1366, 0.0564], ["C", "16h", 0.1827, 0.0443, 0.5887], ["O", "8f", 0, 0.345, 0.6014], ["O", "8g", 0.2456, 0.7114, 0.25], ["N", "8f", 0, 0.222, 0.0917], ["N", "16h", 0.2009, 0.4263, 0.1414], ["H", "8f", 0, 0.3143, 0.5344], ["H", "8f", 0, 0.4224, 0.5934], ["H", "16h", 0.1716, 0.306, 0.691]], "relaxed_in": "r²SCAN+rVV10", "starting_structure": "a measured one from the Crystallography Open Database"}, "ground_state": {"method": "r²SCAN+rVV10", "program": "our DFT code", "energy_above_hull_meV_per_atom": 204, "magnetic_order_without_4f_moments": "none"}, "notes_on_the_results": {"notes": ["The basins leave out 3% of the cell, where the density is under 0.001 electrons per bohr³."]}, "run_times": {"this_property": ["Our DFT code, r²SCAN+rVV10 single point with Bader charges (52 atoms, 60 k-points): 35 s on 16 vCPUs (AMD EPYC)."]}}